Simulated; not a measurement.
{"formula": "Ti6Mo2Zn", "space_group": "C2/m", "property": "relaxed structure and formation energy", "method": {"name": "r²SCAN", "program": "dft", "known_error": "On alloys and other crystals with few anions or none in our tests, it missed measured formation enthalpies by 0.05 eV per atom and volumes by 1.5% on average. Its competing phases and elements may have used any of our builds. Put on one zero, their energies agreed within 0.13 meV per atom in nine of ten, but about one magnetic run in fifty ended in another state."}, "notes": ["A learned potential took the relaxation's first steps, and DFT finished it. No distortion of lower symmetry was looked for, except any that an order of spins or orbitals brings, so the crystal may be unstable against one.", "The hull is built from a list of measured and predicted phases of these elements, in the same method. Most of those were relaxed by a learned potential and then loosely by DFT, which in a few left the potential's cell as it was.", "In our tests the cohesive energies of 22 transition metals missed by 0.4 eV per atom on average, and a compound carries its elements' errors in proportion.", "The states at the Fermi level are averaged over about 0.1 eV.", "A label such as Ti1 counts that element's sites, in the structure's order.", "The formation energy is relative to ω-Ti (lower in r²SCAN than its usual form), bcc Mo and hcp Zn.", "Our list of phases has no other structure of this formula, so none was compared.", "r²SCAN can give a metal moments that are too large, or that the real one lacks, and can choose the wrong order."], "structure": {"cell": {"a": 9.77, "b": 4.431, "c": 8.342, "beta": 125.5}, "sites": [["Ti", "4i", 0.0149, 0, 0.34], ["Ti", "4i", 0.3262, 0, 0.1148], ["Ti", "4i", 0.3236, 0, 0.7611], ["Mo", "4i", 0.3451, 0, 0.4505], ["Zn", "2a", 0, 0, 0]], "relaxed_in": "r²SCAN", "before_relaxation": {"source": "a calculated one from the Alexandria database", "space_group": "C2/m", "cell": {"a": 9.789, "b": 4.468, "c": 8.296, "beta": 125.65}, "sites": [["Ti", "4i", 0.008, 0, 0.3373], ["Ti", "4i", 0.3223, 0, 0.1163], ["Ti", "4i", 0.3253, 0, 0.7599], ["Mo", "4i", 0.3425, 0, 0.4496], ["Zn", "2a", 0, 0, 0]]}}, "values": {"formation_energy_eV_per_atom": -0.097, "energy_above_hull_meV_per_atom": 27, "cohesive_energy_eV_per_atom": 4.63, "band_gap_eV": 0.0, "states_at_fermi_level_per_eV_per_atom": 0.86, "unenhanced_sommerfeld_coefficient_mJ_per_K2_per_mol_of_atoms": 2.04, "density_g_per_cm3": 6.15, "volume_Å3_per_atom": 16.34, "magnetic_order": "ferromagnetic", "kind_of_order_is_decided_in_this_method": true, "net_moment_μB_per_formula_unit": 3.34, "dimensions_of_bonding": 3, "is_polar": false, "nearest_neighbours_Å": {"Mo–Mo": 2.63, "Ti–Mo": 2.66, "Ti–Zn": 2.74}, "neighbours": {"Ti1": "5 Mo (2 at 2.66, 1 at 2.79 and 2 at 3.21 Å), 1 Zn at 2.75 Å and 8 Ti at 2.80 to 3.29 Å", "Ti2": "2 Mo at 2.70 and 3.15 Å, 9 Ti at 2.74 to 3.29 Å and 3 Zn (1 at 2.74 and 2 at 3.26 Å)", "Ti3": "3 Mo (2 at 2.71 and 1 at 2.72 Å), 2 Zn at 2.80 Å and 9 Ti at 2.90 to 3.44 Å", "Mo": "3 Mo (1 at 2.63 and 2 at 3.29 Å), 10 Ti (7 at 2.66 to 2.79 and 3 at 3.15 to 3.21 Å) and 1 Zn at 3.28 Å", "Zn": "12 Ti (8 at 2.74 to 2.80 and 4 at 3.26 Å)"}, "lowest_mixture_of_other_formulas": [{"formula": "Ti2MoZn", "space_group": "P4/mmm", "share_of_atoms": 0.444, "formation_energy_eV_per_atom": -0.214, "structure_is_from": "OQMD"}, {"formula": "Ti2Mo", "space_group": "C2/m", "share_of_atoms": 0.333, "formation_energy_eV_per_atom": -0.087, "structure_is_by_analogy": true}, {"formula": "Ti", "share_of_atoms": 0.222}], "energy_above_that_mixture_meV_per_atom": 27}, "run_times": {"relaxation_and_ground_state": ["The learned potential PET-MAD, first guess at the structure, which DFT may not use (9 atoms): 15 s on 4 vCPUs (AMD EPYC).", "r²SCAN single point, 2 runs (9 atoms): 10 s (60 k-points, spin-polarised) and 14 s (324 k-points, light settings) on 4 vCPUs (AMD EPYC).", "r²SCAN single point, 19 runs (spin-polarised): from 11 s (9 atoms, 324 k-points, light settings) to 74 s (36 atoms, 192 k-points) on 16 vCPUs (AMD EPYC), summing to 9.8 min.", "r²SCAN relaxation, 3 runs (spin-polarised): from 33 s (18 atoms, 144 k-points, 6 steps) to 76 s (36 atoms, 80 k-points, 5 steps) on 16 vCPUs (AMD EPYC), summing to 2.6 min.", "r²SCAN single point with band energies (9 atoms, 768 k-points, bands at 414 k-points, spin-polarised): 38 s on 16 vCPUs (AMD EPYC).", "Together these used 3.5 vCPU-hours."]}}